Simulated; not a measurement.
{"formula": "Pd2SbTe", "space_group": "P-6m2", "property": "Mössbauer parameters", "of": {"nucleus": "121Sb"}, "method": {"name": "r²SCAN", "program": "dft", "known_error": "In our tests its isomer shifts missed 16 measured ones by 0.5 mm/s on average, and its quadrupole couplings missed 83 measured ones of various elements, three of them Sb's, by 10% in the median."}, "notes": ["The parameters are for atoms at rest. Velocities are for the γ ray of 37.13 keV. The coupling is eQVzz, for the ground level's tabulated quadrupole moment Q of −543 mb (Stone, IAEA, INDC(NDS)-0833, 2021).", "The isomer shift is against InSb, from the density at the nucleus by a straight line that is fitted to the measured shifts of 16 sites. In our tests that line put InSb itself at +0.47 mm/s, and not at zero. How well it ranks similar crystals hasn't been tested.", "Spin–orbit coupling is left out, which can move the gradients at and beside Sb and Te. In our tests it moved some heavy elements' by next to nothing, and Bi's in Bi₂Se₃ by over half."], "structure": {"cell": {"a": 4.153, "c": 5.693}, "sites": [["Pd", "2g", 0, 0, 0.2437], ["Sb", "1c", "1/3", "2/3", 0], ["Te", "1f", "2/3", "1/3", 0.5]], "relaxed_in": "r²SCAN", "starting_structure": "a calculated one from the Materials Project"}, "values": {"sites": {"Sb": {"isomer_shift_mm_per_s": -1.61, "quadrupole_coupling_mm_per_s": -4.51, "Vzz_1e21_V_per_m2": 10.3, "asymmetry": 0, "Vzz_axis": "along c"}}}, "ground_state": {"method": "r²SCAN", "program": "dft", "energy_above_hull_meV_per_atom": 7, "magnetic_order": "none"}, "notes_on_the_results": {"notes": ["By Löwdin's projections, Sb's valence shell holds 1.75 s and 3.18 p electrons, of which the p orbital along the axis of Vzz holds 1.01 electrons, and the two across it 1.08 each on average. These counts move charge from anions to cations, so they compare only between sites with like neighbours, and to about 0.03 electron. In our tests an imbalance of under 0.2 electron followed the gradient poorly. In a few test crystals an s electron was worth about −19 mm/s of shift, and a p electron +1."]}, "run_times": {"this_property": ["r²SCAN single point with electric field gradients (4 atoms, 14,580 k-points): 24 s on 16 vCPUs (AMD EPYC).", "r²SCAN single point with electric field gradients (4 atoms, 6,000 k-points): 31 s on 4 vCPUs (AMD EPYC).", "r²SCAN single point (4 atoms, 3,072 k-points): 28 s on 4 vCPUs (AMD EPYC).", "Together these used 10 vCPU-minutes."]}}